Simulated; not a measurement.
{"formula": "SrZrTeO6", "space_group": "P312", "property": "electronic permittivity and Born charges", "method": {"name": "HSE06 perturbation theory, with the ions held, on the structure from r²SCAN", "program": "dft", "known_error": "In our tests of HSE06 on 19 crystals without moments, the electronic permittivity was typically 2% from the measured one, and at worst 35% too low."}, "notes": ["The indices and the reflectance, at normal incidence, hold well below the gap and above the vibrations, and the polarisability is by Clausius and Mossotti's relation. A single permittivity is a mean over directions, and the single index and the reflectance follow from the mean electronic permittivity. The principal indices are listed lowest first, and the birefringence is their spread.", "Tensors have x along a and y in the plane of a and b, and a Born tensor is that of the atom at its site's listed position, with a row for each direction of the field.", "The structure's stability wasn't tested in HSE06.", "The values leave out spin–orbit coupling.", "The remaining notes are on the crystal's structure and ground state.", "The gap in r²SCAN is typically 20 to 30% too narrow, by our tests."], "structure": {"cell": {"a": 5.414, "c": 5.272}, "sites": [["Sr", "1a", 0, 0, 0], ["Zr", "1d", "1/3", "2/3", 0.5], ["Te", "1f", "2/3", "1/3", 0.5], ["O", "6l", 0.3885, 0.0238, 0.7062]], "relaxed_in": "r²SCAN", "starting_structure": "a calculated one, made by putting other elements into a structure from the Materials Project or the Crystallography Open Database and relaxing it with the learned potential PET-OMat"}, "values": {"electronic_permittivity": 3.26, "refractive_index": 1.81, "principal_refractive_indices": [1.663, 1.875, 1.875], "birefringence": 0.212, "reflectance_below_the_gap": 0.083, "electronic_polarisability_Å3_per_formula_unit": 13.7, "electronic_permittivity_tensor": [[3.51, 0, 0], [0, 3.51, 0], [0, 0, 2.77]], "born_charges_e": [{"site": "Sr", "mean": 2.67, "tensor": [[2.48, 0, 0], [0, 2.48, 0], [0, 0, 3.05]]}, {"site": "Zr", "mean": 4.72, "tensor": [[5.66, 0, 0], [0, 5.66, 0], [0, 0, 2.85]]}, {"site": "Te", "mean": 4.82, "tensor": [[5.55, 0, 0], [0, 5.55, 0], [0, 0, 3.34]]}, {"site": "O", "mean": -2.03, "tensor": [[-1.62, 0.16, 0.45], [0.09, -2.95, -0.11], [0.48, -0.01, -1.54]]}]}, "ground_state": {"method": "r²SCAN", "program": "dft", "energy_above_hull_meV_per_atom": 25, "magnetic_order": "none"}, "run_times": {"this_property": ["HSE06 single point (9 atoms, 3×3×3 k-mesh): 9 s on 16 vCPUs (Intel Xeon).", "HSE06 DFPT permittivity and Born charges with their ground state (9 atoms, 3×3×3 k-mesh, further k-points of its own for the field's response): 38 s on 16 vCPUs (Intel Xeon).", "Together these used 13 vCPU-minutes."]}}